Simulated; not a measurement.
{"formula": "HfTi2", "space_group": "P6/mmm", "property": "orbital make-up of the electronic states", "method": {"name": "r²SCAN, with Löwdin's projections of the states", "program": "our DFT code", "known_error": "In our tests on 61 crystals, our DFT code and VASP agreed within 0.05 eV on a centre and 1 point on a share nine times in ten, but another choice of orbitals often changes a share by 10 to 60% of itself, and typically moves a centre by 0.1 eV, or by 0.3 for an early metal's d and 0.7 for a metal's p."}, "notes": ["Our DFT code projects the states on free atoms' orbitals, made orthogonal by Löwdin's method, and our own script averages over energy, so counts and shares are approximate.", "A shell's centre is the mean energy of the middle 80% of its filled states, over all its element's atoms, and its marks are the means around their 10% and 90% points. Its count includes its share of the bonds, so a formally empty shell has one too.", "Energies are from the Fermi level, and states are counted down to −17 eV. A shell may have gaps between its marks, so its centre is a mean and needn't be a level. Weight in a distant band can pull a mark far out, and the centre too.", "Densities of states are of both spins, and are converged to about 5%, except beside narrow peaks and in dips. Those at the Fermi level are averaged over about 0.1 eV, so beside a steep edge they take in its tail.", "The rest of the states lies in shells that aren't named, such as most elements' outer s, or in no orbital, as between the atoms. Most metals' empty p shells aren't projected on, so their neighbours' counts and shares take in part of that weight.", "These states are calculated without spin–orbit coupling, which would split Hf 5d."], "caution": "The crystal's structure or ground state is in some doubt; see the notes after the results.", "structure": {"cell": {"a": 4.738, "c": 2.954}, "sites": [["Hf", "1a", 0, 0, 0], ["Ti", "2d", "1/3", "2/3", 0.5]], "relaxed_in": "r²SCAN", "starting_structure": "a calculated one, made by putting other elements into a structure from the Materials Project or the Crystallography Open Database and relaxing it with the learned potential PET-OMat"}, "values": {"filled_shells": {"Hf 5d": {"electrons_per_atom": 3.1, "centre_eV": -1.78, "lower_mark_eV": -3.0, "upper_mark_eV": -0.7}, "Ti 3d": {"electrons_per_atom": 2.9, "centre_eV": -1.33, "lower_mark_eV": -2.7, "upper_mark_eV": -0.5}}, "states_at_the_fermi_level_per_eV_per_atom": 0.57, "mean_states_per_eV_per_atom_in_ranges_from_the_fermi_level": {"−1.5 to 0 eV": 1.2, "−0.3 to 0 eV": 0.47, "0 to 0.3 eV": 0.95, "0 to 1.5 eV": 1.69}, "shares_at_the_fermi_level_percent": {"Ti 3d": 66, "Hf 5d": 20, "the rest": 15}, "states_at_the_fermi_level_per_eV_per_atom_of_its_element": {"Hf 5d": 0.34, "Ti 3d": 0.56}}, "ground_state": {"method": "r²SCAN", "program": "our DFT code", "energy_above_hull_meV_per_atom": 0, "magnetic_order": "antiferromagnetic"}, "notes_on_the_results": {"notes": ["Within 1.5 eV of the Fermi level the density of states, per eV and atom and averaged over about 0.1 eV, is highest (3.03) at +1.20 eV. Within 1.5 eV of the Fermi level it is lowest (0.47) at −0.20 eV.", "The remaining notes are on the crystal's structure and ground state.", "Only some starts reach its moments, and DFT often gives such a metal moments that the real one lacks, so this one's may not be real."]}, "run_times": {"this_property": ["Our DFT code, r²SCAN single point with density of states (3 atoms, 972 k-points, 5,632-point k-mesh for the density of states, spin-polarised): 81 s on 4 vCPUs (AMD EPYC)."]}}